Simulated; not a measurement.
{"formula": "Cu6TaNbSe8", "space_group": "F-43m", "property": "point defect", "of": {"defect": "Se vacancy", "site": ["Se", "16e", 0.6247, 0.6247, 0.6247]}, "method": {"name": "r²SCAN supercell at one k-point, searched from several starting structures in PBEsol, corrected for its size, and set against HSE06's band edges", "program": "VASP 6.6.1, with our DFT code for the band edges and the permittivity, our DFT code for the search for higher spins, and pydefect 0.10.1 for the correction", "known_error": "Seven anion vacancies' levels were 0.6 eV from measured ones on average; formation energies were 0.5 eV off for Schottky and Frenkel pairs, nearly all in halides, and a like calculation of neutral oxygen vacancies was 0.8 eV off."}, "notes": ["Charges from +2 to −2 were calculated, in a supercell of 64 atoms whose images lie 11.3 Å apart. There, at one mean-value k-point, away from Γ, VASP relaxed twelve defect structures with PBEsol, and then, with r²SCAN, the best at each charge that the defect held. A relaxation stops, often at its first step in the second functional, once it is predicted to gain under 4 meV more in the first or 8 meV in the second, and that gain is counted. One that runs out of steps may have up to 50 meV left. The size correction (after Kumagai and Oba) uses a static permittivity of 7.0. Of two sites it is on the one that is lowest at a charge of +2, by 0.18 eV in PBEsol. Its other charges were started only there, and on another site its levels may differ.", "The remaining notes are on the crystal's structure and ground state.", "r²SCAN puts Cu's and Ag's filled d levels too high, so such a compound's gap is typically 0.6 to 1.1 eV too narrow, and can close."], "caution": "Some of these results are doubtful; see the notes after them.", "values": {"host_band_gap_eV": 2.3, "stable_charges": [1, 0, -1], "further_charges_may_be_stable": true, "transition_levels": [{"charges": "+1/0", "above_valence_band_eV": 0.94, "below_conduction_band_eV": 1.36}, {"charges": "0/-1", "above_valence_band_eV": 2.03, "below_conduction_band_eV": 0.27}], "formation_energy_with_fermi_level_at_valence_band_top_eV": {"+1": 2.2, "0": 3.13, "-1": 5.16, "-2": 7.91}, "formation_energy_with_fermi_level_in_mid_gap_eV": 3.13, "growth_for_these_energies": {"favours_the_defect": "most", "chemical_potentials_from_elements_at_0_K_eV": {"Se": -0.9}, "in_equilibrium_with": ["elemental Cu", "solid Cu₃TaSe₄ from the Materials Project", "solid Nb₅Se₈ (structure by analogy)"]}, "opposite_growth": {"chemical_potentials_from_elements_at_0_K_eV": {"Se": 0.0}, "in_equilibrium_with": ["elemental Se"], "adds_to_formation_energy_eV": 0.9}, "unpaired_electrons": {"+1": 1, "0": 0, "-1": 1}, "capture_of_a_carrier": {"charge_before": 1, "captures": "electron", "zero_phonon_line_eV": 1.36, "relaxation_energy_eV": 0.37, "mean_phonon_energy_meV": 9, "huang_rhys_factor": null, "classical_barrier_to_nonradiative_capture_eV": null, "emission_peak_if_radiative_eV": 0.99, "emission_width_at_300_K_eV": 0.33}}, "structure": {"cell": {"a": 11.33}, "sites": [["Cu", "24f", 0.2503, 0, 0], ["Ta", "4a", 0, 0, 0], ["Nb", "4b", 0.5, 0.5, 0.5], ["Se", "16e", 0.1245, 0.1245, 0.1245], ["Se", "16e", 0.6247, 0.6247, 0.6247]], "relaxed_in": "r²SCAN", "starting_structure": "a calculated one from the Materials Project"}, "ground_state": {"method": "r²SCAN", "program": "our DFT code", "energy_above_hull_meV_per_atom": 0, "magnetic_order": "none"}, "notes_on_the_results": {"notes": ["Aligned by the mean electrostatic potential, HSE06's valence-band top lies 0.51 eV below r²SCAN's, and its conduction-band bottom 0.17 eV above r²SCAN's, whose gap is 1.63 eV with the supercell's settings. These values leave out spin–orbit coupling, which narrows the ground state's gap by 0.02 eV. Unless it is said below, a deep level stays put while those edges move, so its depth changes by that edge's shift.", "At a charge of +1, with one unpaired electron and 85% of the atoms' spin on one Nb, its 3 nearest Cu (at first 2.45 Å away) move about 0.4 Å outwards, and its nearest Nb (at first 2.45 Å away) moves about 0.05 Å outwards. At a charge of 0, its 3 nearest Cu (at first 2.45 Å away) move about 0.05 Å inwards, and its nearest Nb (at first 2.45 Å away) moves about 0.2 Å outwards. At a charge of −1, with one unpaired electron and 60% of the atoms' spin on one Nb, its 3 nearest Cu (at first 2.45 Å away) move by up to 0.1 Å outwards and 0.5 Å inwards, and its nearest Nb (at first 2.45 Å away) moves about 0.1 Å outwards.", "Where a closed shell's last filled and first empty orbitals lay close in energy and were at least partly localised, our DFT code relaxed it in r²SCAN both without spin and as a triplet. For the charge of +2, where they lay 0.16 eV apart, the triplet puts a hole into the valence band, and so isn't counted as a state of the defect; its total energy is 0.07 eV lower than the closed shell's. With the true, wider gap the defect might hold such a triplet, so the spin at +2 is unsure in r²SCAN. For the charge of −2, where they lay 0.30 eV apart, the triplet puts an electron into the conduction band, and so isn't counted as a state of the defect; its total energy is 0.15 eV higher than the closed shell's. With the true, wider gap the defect might hold such a triplet, so the spin at −2 is unsure in r²SCAN. No state with opposed spins and no net moment was sought.", "At a charge of +1 the defect can capture an electron from the conduction-band bottom, which frees 1.36 eV. The atoms then move, by 8.2 amu^½ Å in mass-weighted distance, and give 0.37 eV to phonons, so the emission peaks at 0.99 eV. By the forces that set off that motion, the phonons' mean energy is 9 meV. That makes the band 0.14 eV wide at half its height in the cold, and 0.33 eV at 300 K. The classical barrier to capture and the Huang–Rhys factor are too sensitive to the small forces that were left on the initial structure to be given. Any error in HSE06's gap passes into these energies. Stiff modes rule the phonons' mean energy, so a Huang–Rhys factor made from it would be a lower bound. In our tests in GaN, this method's emission peaks were 0.15 to 0.9 eV too low.", "This method gives each carrier all of its band edge's move from r²SCAN to HSE06, or none of it, though a carrier may really take a part. Carriers that several atoms near the defect share are given none, which may leave the calculated state too low at a charge of +2. So the energy at a charge of +2 turns on that, and isn't settled.", "These numbers aren't settled, and are only for information. With the Fermi level at the valence-band top, the formation energy came out at 2.59 eV at a charge of +2."]}, "run_times": {"this_property": ["Our DFT code, r²SCAN single point (16 atoms, 3×3×3 k-mesh): 14 s on 4 vCPUs (AMD EPYC).", "Our DFT code, HSE06 single point with band energies (16 atoms, 3×3×3 k-mesh, bands at 1 k-point): 56 s on 16 vCPUs (AMD EPYC).", "Our DFT code, r²SCAN single point with band energies (16 atoms, 4×4×4 k-mesh, bands at 4 k-points): 25 s on 4 vCPUs (AMD EPYC).", "Our DFT code, r²SCAN DFPT Γ-point phonons, permittivity and Born charges with their ground state (16 atoms, 4×4×4 k-mesh, further k-points of its own for the field's response): 63 s on 16 vCPUs (AMD EPYC).", "pydefect, finite-size charge corrections, 17 runs: 2 to 4 s each on 4 vCPUs (AMD EPYC), summing to 46 s.", "Our DFT code, r²SCAN relaxation of a supercell's atoms, to compare its spins, 4 runs (63 atoms, 1 k-point): from 72 s (2 steps) to 4.4 min (spin-polarised, 4 steps) on 4 vCPUs (Intel Xeon), summing to 13 min.", "Its runs, timed or not, include those on the perfect crystal, and any on an element, but not those behind its hull of competing phases."]}}